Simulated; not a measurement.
{"film": "amorphous InGaZnO₄", "defect": "one N in place of an O", "series": "N atoms in place of O in amorphous InGaZnO₄, from site to site", "method": "Plane-wave PAW DFT in our DFT code, at the one k-point (¼, ¼, ¼) and at the film's own fixed lattice. r²SCAN found the structures, with the middle of a smooth cutoff at 330 eV in the searches and then at 540 eV. HSE06, DD-PBE0 and HISS are single points at those structures, at 510 eV. DD-PBE0 has 1/ε∞ = 0.276 of exact exchange, by the film's calculated ε∞, and HISS is a double range-separated hybrid. An even number of electrons was relaxed without spin, and then tested for a lower magnetic state in r²SCAN, but not in the hybrids. \"HSE06, relaxed\" is no single point, but has each structure converged again in HSE06. At each charge DFT relaxed starting structures about the site. Where a first round of those gave a form of the wanted sort, with an even number of electrons, a learned potential proposed more. The lowest form of that sort was taken, which needn't be the lowest in the cell. Where hops were searched, it then settled, step by step, into any lower minimum that it reaches with its charge kept, either over less than 0.2 eV or, if that minimum is no hop away, by a way no higher than its lowest hop. The film wasn't annealed about it. At −1 it's the ion N³⁻ at the chosen O's site, or within 2.5 Å of it. At 0 that N has one hole, and at +1 it's bonded to a neighbouring O, wherever the two then lie. A lone N with two holes, or one that is bonded to several O, wasn't searched. A single hole counts as trapped if two atoms have at least 0.45 of its spin in r²SCAN, by Hirshfeld's moments. r²SCAN tends to spread a hole, and to distort the film too little about it. It may find none where a hybrid would, and the hybrids' single points may bind one too weakly. That, or a missed form, would make the correlation energy U too low. A formation energy has the Fermi level at the same method's conduction edge, counts N from ½N₂ and O from ½O₂ at rest, and has Kumagai and Oba's correction for a charge's images. A level (q/q′) is the Fermi level at which those charges' lowest forms tie. Unless they say otherwise, levels are counted from the same method's conduction edge in the perfect cell, with its atoms at rest, so a positive one is in the band. The valence edge is that cell's highest filled level, and a level under it means that the holes would rather be in the band. Two charges' forms may lie at different places, and what is calculated from both then includes the energy of that move. The edges are from a 2×2×2 mesh through Γ. Electrons that spread over more than a quarter of the atoms are the band's, and give no value. Atoms' charges and spins, lengths and harmonic wavenumbers are r²SCAN's, the last with all but the defect's own atoms held. A free energy adds the ideal gases, those atoms' modes and an O₂'s spin states, less the chosen O's three modes for each O of the film that those atoms include or replace, and no other change in the film's vibrations or edges. To see whether the glass itself had relaxed, each of r²SCAN's forms was undone and relaxed, which can miss a gain. A form one hop away wasn't, and may include one. It's the end of a hop that was recorded, and others may end lower. In, Ga and Zn count as bonded to O, F or N within 2.65, 2.35 and 2.5 Å, and to Cl within 0.35 more. Two anions are bonded within 2.1 Å, or 2.3 with Cl. A metal's count of O leaves out an added O₂. Its bond to O is broken or made if it passes that length by 0.15 Å on both sides. Coordinates are in Å from the middle of the defect's anions, or from the O that has most of a lone hole, as are a form's distances to the chosen site and to other forms. The film's change leaves out any atom that is added or taken out, with its bonds.", "film's_making": "The film is modelled by 8 cubic, periodic and stoichiometric cells of 168 atoms, with no surface and no hydrogen of their own. A learned potential cooled each from a melt, at 10 K/ps from 1,900 to 700 K, at no pressure. r²SCAN relaxed the cells to zero pressure, though a cube keeps a shear stress of about 1 GPa, and aged them: it put a vacancy (neutral, and +2) or a proton at each O, or a hydride beside each metal atom, relaxed, undid that and relaxed again, and kept any form that was over 0.04 eV lower with no O–O or metal–metal bond. A wider search can still find lower ones. A sputtered or ALD film isn't made so, and its structure may differ.", "known_errors": "At 30 sites of ten such defects in three compositions, r²SCAN's search was repeated with up to twice the starts and other random shakes. Of their 55 forms, 51 kept their energy within 0.05 eV. The other four differed by 0.3 to 0.5 eV (20 to 35% of r²SCAN's mean gap), two each way, so a search can miss a lower form. In cells four times as large, relaxed again in r²SCAN at the lower cutoff and with no new search, 55 formation energies moved by 0.13 eV, and 39 levels by 0.12 (root mean squares; both about 9% of that gap). Those of charged added O, of two holes and of two trapped electrons moved by up to 0.5. At the same structures, 16 r²SCAN levels differed in VASP by 0.04 eV, and 47 formation energies by 0.08 (root mean squares; 3 and 6% of that gap). From each method's conduction edge, 27 two-electron levels of added O, and of N, F or Cl in an O's place, lay on average 0.60 eV higher in r²SCAN than in the RPA with G₀W₀'s edge, and 0.42 higher in HSE06 (20 and 14% of G₀W₀'s gap). DD-PBE0's and HISS's differed from the RPA's by 2 and 4% of it (root mean squares).", "lab_check": "No energy or level of this defect in an amorphous film was compared with a measurement, so those and their trends with composition are unchecked. In crystals, the enthalpies of making Zn₃N₂, GaN and InN from their metals' oxides and N₂, with O₂ given off, were compared with measured ones, at 298 K and with r²SCAN's harmonic modes. HSE06's were 8% too low (0.39 eV for each N; a root mean square), which misses our bar of 0.2 eV, DD-PBE0's 8%, r²SCAN's 6% and HISS's 3%. HSE06's changes between metals were off by 22% of the measured changes, within our bar of 50%. In crystalline ZnO, the (0/−1) level's depth under the conduction edge was compared with a measured optical threshold. HSE06's was 45% too shallow (0.95 eV), which misses our bar of 0.3 eV, r²SCAN's 72%, DD-PBE0's 30% and HISS's 27%, though a threshold can overstate a level's depth. There HSE06 puts most of the neutral form's hole on N, as is observed. The level's change between oxides is unchecked. HSE06's gap of amorphous InGaZnO₄ is 21% under measured ones, and DD-PBE0's and HISS's are 8 to 9% over.", "cell": {"atoms": "In24 Ga24 Zn24 O96", "side_Å": 12.85, "film's_density_g/cm³": 5.84}, "site": "cell 7, site 117 (InGaZn), an O that was chosen at random, apart from its cell's others", "that_O_in_the_perfect_film": {"its_metals_(and_how_many_O_each_has)": "Ga at 1.82 Å (4 O), Zn at 2.01 Å (4 O), In at 2.11 Å (5 O)", "Bader_charge_e": -1.3, "electron's_potential_energy_over_the_mean_at_O_eV": -0.24, "atoms_within_3.5_Å_of_it_xyz": "O 0.00 0.00 0.00; Ga -0.12 -0.08 1.82; Zn 1.79 -0.23 -0.87; In -0.86 1.76 -0.79; Zn -0.53 -2.51 -1.33; O 1.36 -2.13 -1.53; O 1.14 0.97 2.58; O -1.77 0.51 2.42; O -0.39 1.35 -2.73; O 0.25 -1.76 2.57; O 3.08 0.66 0.25; O -2.93 1.15 -0.45; O -1.66 -1.47 -2.50"}, "cell's_gap_eV": {"r²SCAN": 1.25, "HSE06": 2.35, "DD-PBE0": 3.3, "HISS": 3.25, "HSE06, relaxed": 2.42}, "calculated_static_permittivity_in_the_correction": 13.1, "charges": [{"charge": "+1", "starting_structures": "42", "it_is": "N bonded to an O", "bonds": ["O–N at 1.499 Å"], "its_anions": [{"atom": "O", "its_metals_(and_how_many_O_each_has)": "Zn at 1.91 Å (4 O), Ga at 2.12 Å (6 O)", "Bader_charge_e": -0.89}, {"atom": "N", "its_metals_(and_how_many_O_each_has)": "Ga at 1.89 Å (3 O), Zn at 2.01 Å (3 O), In at 2.21 Å (3 O)", "Bader_charge_e": -0.88}], "from_the_chosen_site_Å": 1.04, "film's_change": {"furthest_move": "O by 2.71 Å", "move_over_0.5_Å": "6 O, 1 Zn and 1 In", "bonds_broken": "5 In–O, 1 Ga–O and 4 Zn–O", "bonds_made": "1 In–O, 2 Ga–O and 2 Zn–O"}, "atoms_within_3.5_Å_xyz": "O -0.43 -0.61 0.04; N 0.43 0.61 -0.04; Ga 0.21 0.93 1.81; Zn -0.83 -1.68 -1.49; Zn 2.23 0.50 -0.93; In -0.62 2.37 -0.87; Ga -0.21 -2.18 1.46; O 0.44 -0.73 2.61; O -1.50 1.53 2.25; O -1.57 -0.51 -2.81; O 1.44 -2.89 0.67; O -1.52 -2.99 -0.11; O -2.75 2.05 -0.66; O 1.40 2.18 2.34", "its_own_atoms'_wavenumbers_cm⁻¹": [829, 660, 528, 484, 325, 220], "highest_filled_Kohn–Sham_level,_where_it's_over_the_valence_edge_and_lies_at_the_defect,_from_the_conduction_edge_eV": {"HSE06, relaxed": -2.26}, "formation_energy_eV": {"r²SCAN": 5.2, "HSE06": 5.35, "DD-PBE0": 5.78, "HISS": 5.91, "HSE06, relaxed": 5.37}, "of_which_the_images'_correction_in_r²SCAN_eV": 0.07, "to_add_for_a_free_energy_eV": {"against": "1 bar of N₂ and 0.2 bar of O₂"}}, {"charge": "0", "starting_structures": "7, of which 1 shared their charge with a band, or had no bond to hold it and 1 spread the hole over many atoms", "its_anions": [{"atom": "N", "its_metals_(and_how_many_O_each_has)": "Ga at 1.87 Å (3 O), Zn at 1.95 Å (3 O), In at 2.14 Å (4 O)", "Bader_charge_e": -1.17, "spin": 0.75}], "atoms_with_at_least_0.1_of_the_hole's_spin": [{"atom": "N", "its_metals_(and_how_many_O_each_has)": "Ga at 1.87 Å (3 O), Zn at 1.95 Å (3 O), In at 2.14 Å (4 O)", "Bader_charge_e": -1.17, "spin": 0.75, "is_the_defect's_own_atom": true}], "from_the_chosen_site_Å": 0.18, "film's_change": {"furthest_move": "In by 0.10 Å"}, "atoms_within_3.5_Å_xyz": "N 0.00 0.00 0.00; Ga -0.29 -0.21 1.83; Zn 1.68 -0.35 -0.92; In -0.95 1.73 -0.84; O 1.01 0.82 2.58; O 2.97 0.56 0.21; O 1.24 -2.28 -1.60; Zn -0.64 -2.67 -1.39; O -0.55 1.27 -2.81; O -1.93 0.39 2.44; O 0.08 -1.89 2.59; O -3.05 1.04 -0.47; Ga 2.59 1.37 1.78; O -1.78 -1.57 -2.50; O 2.10 0.09 -2.75", "formation_energy_eV": {"r²SCAN": 4.57, "HSE06": 4.68, "DD-PBE0": 4.69, "HISS": 4.75, "HSE06, relaxed": 4.68}}, {"charge": "−1", "starting_structures": "25", "it_is": "a nitride ion", "its_anions": [{"atom": "N", "its_metals_(and_how_many_O_each_has)": "Ga at 1.85 Å (3 O), Zn at 2.00 Å (3 O), Zn at 2.06 Å (4 O), In at 2.12 Å (3 O)", "Bader_charge_e": -1.56}], "from_the_chosen_site_Å": 0.36, "film's_change": {"furthest_move": "Zn by 0.50 Å"}, "atoms_within_3.5_Å_xyz": "N 0.00 0.00 0.00; Ga -0.03 0.15 1.85; Zn 1.82 0.15 -0.80; Zn -0.43 -1.73 -1.04; In -0.85 1.83 -0.65; O 1.50 -1.83 -1.60; O 0.31 -1.48 2.72; O -1.67 0.83 2.50; O -1.63 -1.08 -2.45; O 1.21 1.26 2.62; O -0.48 1.80 -2.68; O 3.16 1.03 0.30; O -2.97 1.50 -0.37; O 2.18 0.67 -2.64", "its_own_atoms'_wavenumbers_cm⁻¹": [696, 546, 439], "highest_filled_Kohn–Sham_level,_where_it's_over_the_valence_edge_and_lies_at_the_defect,_from_the_conduction_edge_eV": {"HSE06": -2.1, "DD-PBE0": -3.03, "HISS": -2.93}, "formation_energy_eV": {"r²SCAN": 3.64, "HSE06": 3.43, "DD-PBE0": 3.05, "HISS": 3.25, "HSE06, relaxed": 3.4}, "of_which_the_images'_correction_in_r²SCAN_eV": 0.1, "to_add_for_a_free_energy_eV": {"against": "1 bar of N₂ and 0.2 bar of O₂"}}], "between_the_charges'_forms_in_r²SCAN_Å": {"+1 and 0": 1.2, "+1 and −1": 0.7, "0 and −1": 0.5}, "levels_from_the_conduction_edge_eV": {"(+1/−1)": {"r²SCAN": -0.78, "HSE06": -0.96, "DD-PBE0": -1.36, "HISS": -1.33, "HSE06, relaxed": -0.99}, "(+1/0)": {"r²SCAN": -0.63, "HSE06": -0.66, "DD-PBE0": -1.09, "HISS": -1.16, "HSE06, relaxed": -0.7}, "(0/−1)": {"r²SCAN": -0.94, "HSE06": -1.25, "DD-PBE0": -1.63, "HISS": -1.5, "HSE06, relaxed": -1.28}}, "those_levels_over_the_valence_edge_eV": {"(+1/−1)": {"r²SCAN": 0.47, "HSE06": 1.39, "DD-PBE0": 1.94, "HISS": 1.92, "HSE06, relaxed": 1.44}, "(+1/0)": {"r²SCAN": 0.62, "HSE06": 1.69, "DD-PBE0": 2.21, "HISS": 2.09, "HSE06, relaxed": 1.72}, "(0/−1)": {"r²SCAN": 0.31, "HSE06": 1.1, "DD-PBE0": 1.66, "HISS": 1.76, "HSE06, relaxed": 1.15}}, "correlation_energy_U,_the_second_electron's_level_less_the_first's_eV": {"r²SCAN": -0.31, "HSE06": -0.59, "DD-PBE0": -0.54, "HISS": -0.33, "HSE06, relaxed": -0.58}, "stablest_of_these_charges_at_the_conduction_edge,_before_any_hop": {"r²SCAN": "−1", "HSE06": "−1", "DD-PBE0": "−1", "HISS": "−1", "HSE06, relaxed": "−1"}, "those_methods_agree_on_it": true, "formation_energy_of_this_site's_bare_vacancy,_before_any_settling_elsewhere,_by_charge_eV": {"+2": {"r²SCAN": 3.88, "HSE06": 3.91, "DD-PBE0": 4.72, "HISS": 4.74, "HSE06, relaxed": 3.99}, "0": {"r²SCAN": 3.69, "HSE06": 3.46, "DD-PBE0": 3.5, "HISS": 3.77, "HSE06, relaxed": 3.46}}, "energy_of_filling_it_from_½N₂,_with_electrons_at_the_conduction_edge_eV": {"from charge 0 to −1": {"r²SCAN": -0.06, "HSE06": -0.03, "DD-PBE0": -0.45, "HISS": -0.52, "HSE06, relaxed": -0.06}, "from charge +2 to −1": {"r²SCAN": -0.25, "HSE06": -0.49, "DD-PBE0": -1.66, "HISS": -1.49, "HSE06, relaxed": -0.59}}, "note_on_the_runs": "A run of rough relaxations has up to four, with the time of all and the steps of the longest.", "run_times": ["rough r²SCAN relaxations of a search, in our DFT code, 35 runs (168 atoms): 64 to 1,861 s each on 4 vCPUs (AMD EPYC, Intel Xeon).", "relaxations with a learned potential, and not DFT, 2 runs (168 atoms): 6 to 7 s each on one shared H100.", "r²SCAN relaxation and single point, in our DFT code, 4 runs (168 atoms): 219 to 387 s each on 8 vCPUs (AMD EPYC, AMD EPYC 9755, Intel Xeon).", "single points in HSE06, DD-PBE0, HISS, with the search for lower states, in our DFT code, 3 runs (168 atoms): 39 to 95 s each on one H100.", "HSE06 relaxation and single point, in our DFT code, 3 runs (168 atoms): 26 to 45 s each on one H100.", "r²SCAN force constants by finite differences, in our DFT code, 3 runs (168 atoms): 245 to 537 s each on 8 vCPUs (AMD EPYC, Intel Xeon).", "the molecule N₂ in each method, with its modes, in our DFT code (2 atoms): 578 s on 8 vCPUs (Intel Xeon).", "the molecule O₂ in each method, in our DFT code (2 atoms): 231 s on 8 vCPUs (AMD EPYC).", "rough r²SCAN relaxations of a search, in our DFT code (168 atoms): 43 s on 8 vCPUs (AMD EPYC).", "r²SCAN relaxation and single point, in our DFT code (168 atoms): 13 s on one H200.", "single points in HSE06, DD-PBE0, HISS, with the search for lower states, in our DFT code (168 atoms): 38 s on one H200.", "HSE06 relaxation and single point, in our DFT code (168 atoms): 26 s on one H200.", "single points in r²SCAN, HSE06, DD-PBE0, HISS, with the search for lower states, in our DFT code (168 atoms): 134 s on one H200.", "single points in HSE06, with the search for lower states, in our DFT code (168 atoms): 43 s on one H200."]}